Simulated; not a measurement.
{"formula": "ZrTiO4", "space_group": "P2/c", "property": "surface energy and band edges", "of": {"face": "(1 0 -1)", "termination": "O, with ZrTiO2 at 0.38 Å beneath it as cut"}, "method": {"name": "r²SCAN on a slab, with HSE06 for the band edges that are marked so", "program": "dft", "known_error": "In our tests on ten faces, ionisation energies were on average 0.4 eV off in HSE06 and 0.8 in r²SCAN, and up to 1.1 and 1.7 too low (MgO), and seven faces' affinities 0.3 and 0.4 eV off on average, and up to 0.9 and 1.2; the surface energy is untested."}, "notes": ["The band edges are the crystal's own, and leave out the face's states in the gap.", "The cut breaks 11.7 Zr–O (2.17 to 2.22 Å) and 5.9 Ti–O (1.95 Å) bonds per nm², for the two new faces together.", "The slab is bare and stoichiometric. A learned potential (PET-OMat) chose its cut and starting positions, from which r²SCAN relaxed it, with its middle held. A reconstruction may have been missed.", "The remaining notes are on the crystal's structure and ground state.", "In a wide-gap oxide of Ti, V, Nb, Ta, Mo or W, the gap in r²SCAN is typically 0 to 15% below the measured edge of absorption, by our tests."], "caution": "Some of these results are doubtful; see the notes after them.", "structure": {"cell": {"a": 4.901, "b": 5.186, "c": 5.047, "beta": 97.34}, "sites": [["Zr", "2e", 0, 0.237, 0.25], ["Ti", "2f", 0.5, 0.6948, 0.25], ["O", "4g", 0.239, 0.0776, 0.5915], ["O", "4g", 0.2558, 0.4355, 0.9941]], "relaxed_in": "r²SCAN", "starting_structure": "a calculated one from the Alexandria database", "slab": {"atoms": 60, "thickness_A": 18.7, "surface_cell": {"a": 5.19, "b": 6.57, "gamma": 90.0}}}, "values": {"surface_energy_J_per_m2": 1.47, "ionisation_energy_eV": 7.34, "electron_affinity_eV": 3.85, "ionisation_energy_hse06_eV": 8.09, "electron_affinity_hse06_eV": 3.35, "gap_at_face_eV": 2.94, "filled_surface_states_above_valence_top_eV": 0.54, "tensile_surface_stress_averaged_over_directions_N_per_m": 1.6, "outer_atoms_move_out_from_slab_middle_A": {"O": 0.18}}, "ground_state": {"method": "r²SCAN", "program": "dft", "energy_above_hull_meV_per_atom": 5, "magnetic_order": "none"}, "notes_on_the_results": {"notes": ["The surface stress isn't converged with thickness: a thinner slab gives 2.3 N/m."]}, "run_times": {"this_property": ["The learned potential PET-OMat, first guess at the structure, which DFT may not use (12 atoms): 10 s on 4 vCPUs (Intel Xeon).", "The learned potential PET-OMat, screening and relaxations of candidate slabs, 3 runs (at most 128 atoms): from 48 s (1 face) to 8.9 min (12 faces) on 16 vCPUs (Intel Xeon), summing to 12 min.", "r²SCAN relaxation in a fixed cell, 6 runs (cell with vacuum): from 13 s (24 atoms, 16 k-points, 7 steps) to 34 s (60 atoms, 12 k-points, 8 steps) on 16 vCPUs (AMD EPYC), summing to 2.6 min.", "r²SCAN single point, 7 runs: from 10 s (12 atoms, 100 k-points) to 26 s (48 atoms, 4 k-points, cell with vacuum) on 4 vCPUs (AMD EPYC), summing to 1.7 min.", "r²SCAN single point, 5 runs (cell with vacuum): from 11 s (36 atoms, 20 k-points) to 22 s (60 atoms, 16 k-points) on 16 vCPUs (AMD EPYC), summing to 84 s.", "r²SCAN single point with band energies, 3 runs (cell with vacuum): from 24 s (36 atoms, 20 k-points, bands at 38 k-points) to 49 s (60 atoms, 16 k-points, bands at 29 k-points) on 16 vCPUs (AMD EPYC), summing to 1.8 min.", "r²SCAN single point with band energies, 2 runs (12 atoms, bands at 1 k-point): 8 s (40 k-points) and 8 s (60 k-points) on 4 vCPUs (AMD EPYC).", "HSE06 single point with band energies (12 atoms, 40 k-points, bands at 6 k-points): 17 s on 16 vCPUs (AMD EPYC).", "HSE06 single point, 3 runs (cell with vacuum): from 81 s (24 atoms, 9 k-points) to 7.0 min (48 atoms, 4 k-points) on 16 vCPUs (AMD EPYC), summing to 14 min.", "Together these used 8.7 vCPU-hours.", "These runs were for 3 cuts of its faces together."]}}